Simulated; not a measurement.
{"formula": "C5H12CuN2O4", "space_group": "P-1", "property": "refractive index and optical absorption", "method": {"name": "r²SCAN+rVV10 by independent particles, moved to HSE06's gap, without excitons, local fields, phonons or spin–orbit coupling", "program": "dft", "known_error": "We have no test on magnets, and in our tests on 54 other crystals with direct gaps over 1.2 eV, it missed the refractive index measured below the gap by 3% on average."}, "notes": ["The onsets share the error of HSE06's gap. In our tests on nine magnetic oxides of copper, HSE06's gap was always wider than the measured one, by 1.4 eV on average.", "The remaining notes are on the crystal's structure and ground state.", "Without a U, the gap in r²SCAN+rVV10 of a compound with moments on an open d shell can be several times too narrow.", "r²SCAN+rVV10 can choose the wrong magnetic order, or give one to a crystal that really has none."], "caution": "Some of these results are doubtful; see the notes after them.", "structure": {"cell": {"a": 6.071, "b": 8.205, "c": 8.159, "alpha": 103.33, "beta": 92.46, "gamma": 91.15}, "sites": [["N", "2i", 0.0532, 0.27, 0.1815], ["N", "2i", 0.2138, 0.6937, 0.305], ["H", "2i", 0.04, 0.4506, 0.6239], ["H", "2i", 0.0522, 0.2324, 0.5389], ["H", "2i", 0.1286, 0.3196, 0.7569], ["H", "2i", 0.1278, 0.8737, 0.1713], ["H", "2i", 0.1841, 0.9537, 0.3894], ["H", "2i", 0.2772, 0.1381, 0.935], ["H", "2i", 0.3296, 0.7691, 0.5609], ["H", "2i", 0.3239, 0.5496, 0.4711], ["H", "2i", 0.4118, 0.0911, 0.6515], ["H", "2i", 0.4497, 0.8351, 0.9734], ["H", "2i", 0.4698, 0.0466, 0.2369], ["H", "2i", 0.4682, 0.3207, 0.5827], ["Cu", "2i", 0.2972, 0.5193, 0.1], ["C", "2i", 0.0164, 0.3281, 0.6518], ["C", "2i", 0.2404, 0.8658, 0.2771], ["C", "2i", 0.3598, 0.6723, 0.4477], ["C", "2i", 0.4443, 0.1849, 0.9213], ["C", "2i", 0.4729, 0.9152, 0.2434], ["O", "2i", 0.0304, 0.3712, 0.0808], ["O", "2i", 0.0931, 0.8358, 0.82], ["O", "2i", 0.2236, 0.2867, 0.2744], ["O", "2i", 0.4382, 0.3584, 0.9247]], "relaxed_in": "r²SCAN+rVV10", "starting_structure": "a measured one from the Crystallography Open Database"}, "values": {"refractive_index_at_long_wavelengths": 1.64, "electronic_permittivity": 2.71, "refractive_index_at_589_nm": 1.67, "refractive_index_at_589_nm_by_polarisation": {"at 42° from c": 1.62, "at 53° from c": 1.66, "at 39° from a": 1.73}, "birefringence_at_long_wavelengths": 0.092, "birefringence_at_589_nm": 0.108, "abbe_number": 32, "onset_of_direct_absorption_at_1_per_μm_eV": 3.97, "onset_above_band_gap_eV": 0.01, "onset_of_direct_absorption_at_10_per_μm_eV": 3.97, "direct_absorption_at_589_nm_per_μm": 0, "efficiency_of_an_ideal_solar_cell_0.5_μm_thick_by_direct_absorption_percent": 0.0}, "ground_state": {"method": "r²SCAN+rVV10", "program": "dft", "energy_above_hull_meV_per_atom": 359, "magnetic_order": "antiferromagnetic"}, "notes_on_the_results": {"notes": ["Every transition is moved up by 2.20 eV, which makes the least direct gap 3.97 eV, as in HSE06. That is also its band gap, to within 0.02 eV.", "The transition across r²SCAN+rVV10's least direct gap is weak: its Kane energy 2|p|²/m is 0.11 eV, as a mean over polarisations. Several states lie at each end, and the Kane energy is summed over those at one end. No transition at that point up to 3.0 eV higher has a mean Kane energy of 1 eV. But absorption is strong just above that gap, so the transition across the least direct gap doesn't describe the edge.", "Some polarisation reaches 1 per μm at 3.97 eV, but from 4.12 to 4.52 eV none does, and only at 4.60 eV do they all. The first polarisation lies at 37° from a and the last at 26° from b, 87° apart. In between, the strongest absorption falls back to 0.00 per μm, at 4.24 eV.", "Up to 11 eV, the mean ε₂, smoothed by 0.1 eV, has peaks of 1.0 at 4.7 eV, 1.2 at 5.5 eV, 0.96 at 7.2 eV and 3.1 at 7.9 eV.", "The shift exceeds the gap that it corrects, so the strength of the absorption near the edge is uncertain. Where that absorption is strong, the index is uncertain too, even at long wavelengths. In a magnet one shift for all transitions is crude, and those within an ion's own shell, which colour many such crystals, are missing. Local fields, which are strong in a molecule or a molecular ion, would lower the index most along its bonds, and can halve the birefringence, though they hardly changed a carbonate's.", "A weaker band lies below the main absorption, and the onset at 1 per μm may be either's."]}, "run_times": {"this_property": ["HSE06 single point with band energies (96 atoms, 12 k-points, bands at 9 k-points, spin-polarised): 1.7 min on 32 vCPUs (AMD EPYC).", "r²SCAN+rVV10 single point with independent-particle optics (96 atoms, 60 k-points, 378 bands, k·p interpolation between the k-points, spin-polarised): 4.2 min on 16 vCPUs (AMD EPYC).", "r²SCAN+rVV10 single point with independent-particle optics (96 atoms, 60 k-points, 1 k-point for the optics, 119 empty bands, spin-polarised): 4.7 min on 16 vCPUs (AMD EPYC).", "Together these used 3.3 vCPU-hours."]}}